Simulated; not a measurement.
{"step": "Mo(CH2CHCH2)* + O* → Mo* + CH2CH(CH2)O*", "face": "Mo(111)", "about": "Part of a network of reactions for the thermal atomic layer deposition of Mo on itself. The slab was cut from the crystal at rev-vdW-DF2's lattice (a = 3.149 Å), and is 9.7 Å thick, with its lowest 50% of atoms held. In rev-vdW-DF2 its surface energy is 8% above that of the lowest face that was tried, (110). In rev-vdW-DF2's tests of this slab with Cl, CO and an adatom, a finer k-mesh than the energies' moved an energy of adsorption by up to 0.03 eV (1.5%), a wider cell (where the site was the same) by 0.010 eV (0.6%), and more held layers by 0.06 eV (3.7%), where the percentages are of those energies' mean size.", "method": "Plane-wave PAW DFT in our DFT code. rev-vdW-DF2 made the structures and vibrations, from starts that learned potentials proposed, and r²SCAN+rVV10, optB88-vdW and RPBE are single points on those structures. optB88-vdW is close kin to rev-vdW-DF2, so their agreement shows little, and RPBE has no dispersion, so it binds large fragments too weakly. A star marks what is adsorbed. Each fragment is alone in its cell on a clean face, where a film that grows is crowded and rough. Energies are electronic, with no zero-point energy unless they say so. The slab is Mo84, with its lowest 42 atoms held, in a cell of 1.20 nm² by 27.5 Å, with a dipole correction. Its k-mesh is 2×2 shifted for structures and 3×3 shifted for energies, which are extrapolated from a Gaussian smearing of 0.2 eV. Each energy had a search for lower electronic states. rev-vdW-DF2's also tested for a magnet, and the other methods have spin only where it found one. Wavenumbers are with the slab held still, so by the reduced mass the stretch of a bond to one of its atoms is too low, by up to about half where that atom is much the lighter. Reactants and products are each at their lowest found, and apart, from runs that aren't among those timed here. Atoms count as bonded within 1.22 times the sum of their covalent radii plus 0.1 Å, and hollows of different stacking aren't told apart.", "search": "The learned potential PET-MAD began 32 scans, and refined the lowest, which it also tried at 24 other places. Another learned potential climbed from 32 copies of the lowest tops. DFT tried 4 of the lowest paths, and a lower one may exist. Moves between sites and conformers are taken to be faster than the step. One calculator jumped between all these structures, which is the likely cause of any warning on its trajectory's energy.", "known_errors": ["Against 15 barriers of small molecules on Ru, Rh, Ir and NiAl, derived from measurements (three are those of functionals that match molecular beams, one of them RPBE), the mean absolute error was 0.41 eV (46% of the mean size) in rev-vdW-DF2, 0.50 (55%) in r²SCAN+rVV10, 0.35 (39%) in optB88-vdW and 0.16 (18%) in RPBE. On average rev-vdW-DF2 put the 7 from the gas 0.56 eV (77%) too low, the 5 splittings on the surface 0.29 eV (31%) too low and the 3 recombinations 0.28 eV (22%) too high. In rev-vdW-DF2, 29 differences between them of over 0.2 eV (0.87 on average) were 58% off, and 86% had the right sign. So rev-vdW-DF2 missed our pass mark (0.2 eV and 25%, with differences under 50% off and 85% right in sign). RPBE met it. Trends between faces are barely tested. No measured case had a halogen, a precursor or a large ligand, or was on Mo or a silicide.", "In all 26 whole reactions that were checked against tabulated enthalpies (of metal halides, carbonyls and RuO₄), all four methods put the way from the gaseous precursor to the film too far uphill, by a mean 1.6 to 1.9 eV a molecule (47% to 57% of the mean size). Their spread doesn't show this error, and how it's shared among the steps is unknown.", "A random 162 steps were searched again on PET-MAD alone, about three times as hard and from another seed. In rev-vdW-DF2 its top was over 0.1 eV lower (about 14% of a typical barrier) in 24, and that much higher in 11. Only 10 of the lower ones were converged saddles that lead to the products, and those were at most 0.5 eV lower.", "As a test of the program alone, VASP made r²SCAN+rVV10 single points on the same structures for 1099 steps of smaller fragments without spin. Its barriers differed from our DFT code's by a mean 0.004 eV (0.6% of their mean size), and by at most 0.03."], "outcome": "The top is a saddle that was converged on DFT's forces, with a negative curvature along its mode. DFT relaxations from its two sides gave the structures before and after it. Those could stop at 0.05 eV/Å, so either may be a shelf and no true minimum. It's the highest point of a path of several stages, not all of which DFT followed.", "top_above_the_reactants_eV": {"rev-vdW-DF2": 2.12, "r²SCAN+rVV10": 2.25, "optB88-vdW": 2.07, "RPBE": 2.25, "range": "0.18 eV, 8% of their mean size (0.18 eV without RPBE)"}, "reaction_energy_eV": {"rev-vdW-DF2": 1.53, "r²SCAN+rVV10": 1.66, "optB88-vdW": 1.48, "RPBE": 1.47, "range": "0.19 eV, 12% of their mean size (0.18 eV without RPBE)", "signs": "agree"}, "rates": {"about": "By transition-state theory, at kT/h over the highest in free energy of the top and the two sides, with no tunnelling, diffusion or count of equivalent paths. Where two fragments meet, a constant is per site, and is to be multiplied by both coverages. The adsorbate's atoms vibrate harmonically on a rigid slab, with imaginary modes and those under 50 cm⁻¹ raised to that, which understates the entropy of what is loosely bound.", "°C": [200, 300, 400], "forward": {"rev-vdW-DF2_zero_point_change_to_the_top_eV": 0.0, "rev-vdW-DF2_prefactor_over_the_top_at_300_°C_per_s": "1.9e+12", "log10_rate_constant_per_s": {"rev-vdW-DF2": [-10.2, -6.3, -3.6], "r²SCAN+rVV10": [-11.6, -7.5, -4.6], "optB88-vdW": [-9.8, -5.9, -3.2], "RPBE": [-11.6, -7.5, -4.6], "range": [1.8, 1.6, 1.4], "range_without_RPBE": [1.8, 1.6, 1.4]}}, "backward": {"rev-vdW-DF2_zero_point_change_to_the_top_eV": -0.01, "rev-vdW-DF2_prefactor_over_the_top_at_300_°C_per_s": "2.2e+12", "log10_rate_constant_per_s": {"rev-vdW-DF2": [6.3, 7.3, 8.1], "r²SCAN+rVV10": [6.3, 7.3, 8.1], "optB88-vdW": [6.2, 7.3, 8.0], "RPBE": [4.2, 5.6, 6.6], "range": [2.1, 1.7, 1.5], "range_without_RPBE": [0.1, 0.0, 0.1]}}}, "in_rev-vdW-DF2": {"apart": {"Mo(CH2CHCH2)*": "Mo to 7 Mo; C to 1 Mo (×2)", "O*": "O to 4 Mo", "Mo*": "Mo to 7 Mo", "CH2CH(CH2)O*": "C to 1 Mo (×2); O to 1 Mo"}, "along_the_path": {"before": {"eV_against_the_top_on_the_structures_mesh": -0.34, "parting_Mo1–C2_Å": 2.37, "forming_C5–O10_Å": 1.49, "bonded": "Mo to 7 Mo; C to 1 Mo (×2); C to 2 Mo; H to 1 Mo; O to 2 Mo"}, "top": {"eV_against_the_top_on_the_structures_mesh": 0.0, "parting_Mo1–C2_Å": 3.29, "forming_C5–O10_Å": 1.47, "bonded": "Mo to 7 Mo; C to 1 Mo; C to 2 Mo; H to 1 Mo; O to 2 Mo"}, "after": {"eV_against_the_top_on_the_structures_mesh": -0.01, "parting_Mo1–C2_Å": 3.63, "forming_C5–O10_Å": 1.45, "bonded": "Mo to 7 Mo; C to 1 Mo (×2); C to 3 Mo; H to 1 Mo; O to 2 Mo"}}, "at_the_top": {"bonds_to_the_slab_Å": {"Mo1–Mo(s)": [2.43, 2.6, 2.61, 2.68, 3.02, 3.02, 3.06], "C2–Mo(s)": [2.19], "C7–Mo(s)": [2.41, 2.42], "H8–Mo(s)": [2.01], "O10–Mo(s)": [2.12, 2.15]}, "own_bonds_Å": {"C2–C5": 1.53, "C5–C7": 1.56, "C7–H8": 1.15, "C5–O10": 1.47}, "bader_charge_e": -1.53, "bader_charges_e": {"Mo1": -0.07, "C2": -0.34, "C5": 0.45, "C7": -0.38, "O10": -1.1}, "work_function_eV": {"clean": 4.27, "with_it": 4.05}, "d_band_centre_of_the_bonded_atoms_when_clean_eV": -0.16, "largest_move_of_a_slab_atom_Å": 0.22, "wavenumbers_cm-1": "82 120 128 156 163 200 279 293 343 397 434 509 574 612 770 835 925 981 1057 1080 1196 1259 1284 1360 1391 2430 2832 2914 2929 2975", "structure_Å": "Mo1 0.00 0.00 0.88; C2 2.87 -0.80 2.27; H3 2.06 -0.83 3.02; H4 3.66 -0.12 2.63; C5 3.39 -2.21 2.01; H6 3.77 -2.70 2.93; C7 2.21 -3.06 1.46; H8 2.59 -4.13 1.66; H9 1.41 -2.93 2.20; O10 4.59 -2.13 1.16; Mo(s) 0.04 -0.06 -1.55; Mo(s) -2.55 0.42 -0.70; Mo(s) 0.98 -2.53 -0.54; Mo(s) 1.74 1.92 -0.68; Mo(s) -0.81 2.33 0.06; Mo(s) 2.48 -0.39 0.15; Mo(s) -1.64 -1.96 0.07; Mo(s) 1.76 -4.97 0.03; Mo(s) 5.05 -1.02 -0.63; Mo(s) 5.79 -3.49 0.06"}}, "doubts": ["Some of these results are doubtful; see the notes after them."], "notes_on_the_results": {"doubts": ["On a rigid slab the saddle has no imaginary mode, so its lowest one is left out of the rates."]}, "run_times": ["a search for a fragment's poses with the learned potential PET-MAD (93 atoms): 588 s on 16 vCPUs (Intel Xeon).", "a search for a step's saddles with the learned potential PET-MAD (94 atoms): 2,748 s on 16 vCPUs (AMD EPYC).", "rev-vdW-DF2 search for a saddle and its ends in our DFT code, with the learned potential PET-MAD choosing the steps, 2 runs (94 atoms): 815 to 6,361 s each on 16 vCPUs (AMD EPYC).", "rev-vdW-DF2 relaxation of a slab in our DFT code (84 atoms): 71 s on 16 vCPUs (Intel Xeon).", "rev-vdW-DF2 single point on a slab in our DFT code, with a search for lower electronic states, 3 runs (84 to 94 atoms): 73 to 1,060 s each on 16 vCPUs (AMD EPYC, Intel Xeon).", "r²SCAN+rVV10 single point on a slab in our DFT code, with a search for lower electronic states, 2 runs (84 to 94 atoms): 220 to 232 s each on 16 vCPUs (AMD EPYC).", "optB88-vdW single point on a slab in our DFT code, with a search for lower electronic states, 2 runs (84 to 94 atoms): 70 to 133 s each on 16 vCPUs (AMD EPYC).", "RPBE single point on a slab in our DFT code, with a search for lower electronic states, 2 runs (84 to 94 atoms): 80 to 108 s each on 16 vCPUs (AMD EPYC, Intel Xeon).", "searches for saddles and their ends with a learned potential, and not DFT (94 atoms): 26 s on one shared H100.", "rev-vdW-DF2 force constants of an adsorbate by finite differences in our DFT code, 2 runs (94 atoms): 728 to 902 s each on 16 vCPUs (AMD EPYC)."]}